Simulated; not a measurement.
{"formula": "YF3", "space_group": "Pm-3m", "property": "effective masses", "method": {"name": "r²SCAN without spin–orbit coupling or phonons, as the bare bands' conductivity masses, averaged over each edge's carriers at 300 K", "program": "The DFT code and BoltzTraP2 26.3.1", "known_error": "We have no test on bands as narrow as its holes', whose masses depend strongly on the functional, and whose real carriers often hop as small polarons, while in our tests the electrons' masses of 12 semiconductors were 8% off HSE06's."}, "notes": ["The distance to the next band is the least at one k-point, among the states within 0.1 eV of the edge.", "The remaining notes are on the crystal's structure and ground state.", "A real form can lie above another if it is made at high pressure or temperature. DFT can also misrank two forms, as r²SCAN puts rutile above anatase, and hcp Co above bcc.", "The gap of a halide in r²SCAN is typically 25 to 35% too narrow, by our tests."], "structure": {"cell": {"a": 4.352}, "sites": [["Y", "1a", 0, 0, 0], ["F", "3d", 0.5, 0, 0]], "relaxed_in": "r²SCAN", "starting_structure": "a calculated one from the Alexandria database"}, "values": {"electron_mass_mₑ": 0.67, "electron_density_of_states_mass_mₑ": 0.67, "effective_density_of_conduction_states_at_300_K_per_cm3": 1.4e+19, "conduction_bottom_at": "Γ", "distance_to_the_next_conduction_band_eV": 0.74, "hole_mass_mₑ": 5.0, "hole_density_of_states_mass_mₑ": 19, "effective_density_of_valence_states_at_300_K_per_cm3": 2.2e+21, "valence_top_at": "R", "distance_to_the_next_valence_band_eV": 0.0}, "ground_state": {"method": "r²SCAN", "program": "dft", "energy_above_hull_meV_per_atom": 111, "magnetic_order": "none"}, "notes_on_the_results": {"notes": ["Three bands meet at the valence top.", "The remaining notes are on the crystal's structure and ground state.", "The crystal lies 111 meV per atom above another structure of this formula, a measured one (COD 4124705) in space group Pnma."]}, "run_times": {"this_property": ["r²SCAN single point with band energies, 6 runs (4 atoms, 108 k-points): from 4 s (bands at 40 k-points) to 10 s (bands at 320 k-points) on 4 vCPUs (AMD EPYC), summing to 38 s.", "BoltzTraP2, band interpolation and Boltzmann transport (4 atoms, 7 bands, 207 irreducible k-points): 8 s on 4 vCPUs (Intel Xeon).", "Together these used 3.1 vCPU-minutes."]}}